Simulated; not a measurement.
{"formula": "Rh3Cu", "space_group": "C2/m", "property": "optical response and colour of a metal", "method": {"name": "r²SCAN", "program": "dft", "known_error": "In our tests on 21 metals, its reflectance near 633 nm missed the measured one by 4 percentage points in the median, but by 19 to 28 in copper, TiN and AuAl₂, and in an earlier test by 38 in VN."}, "notes": ["The spectrum is that of independent particles, without local fields or spin–orbit coupling. The free electrons' damping isn't calculated, but taken as 0.1 eV. The transitions between bands are smeared by 0.1 eV, and their lifetimes, which would smooth peaks and dips, are left out.", "A reflectance is a flat surface's at normal incidence, and the colour is that of its mirror reflection in daylight. They and ε are means over polarisations. The film is free-standing and has that mean ε, and the sunlight is AM1.5G. The sphere is far smaller than the wavelength, and a value for a range is a mean over photon energy.", "r²SCAN puts the filled d bands of Cu too high, so any transitions from them begin too low, in a true metal by some tenths of an eV.", "The lowest plasmon is taken as the first energy at which ε₁ rises through zero with an ε₂ under 2, or under 5 if that zero is sharp. The strongest peak of energy loss can lie far higher. Over 8 eV ε₁ often grazes zero, so the plasmon can be many eV wide, and another zero could have counted. Its energy hasn't been tested against measurement."], "values": {"unscreened_plasma_energy_of_free_electrons_eV": 5.94, "least_unscreened_plasma_energy_over_polarisations_eV": 3.42, "polarisation_of_plasmon_and_onset": "in the direction in which the crystal conducts best", "lowest_plasmon_eV": 21.01, "interband_onset_eV": null, "reflectance_percent": {"450 nm": 73, "550 nm": 79, "633 nm": 80, "650 nm": 80}, "permittivity_at_633_nm": {"ε1": -31, "ε2": 30}, "interband_ε2": {"0.5 eV": 180, "0.75 eV": 135, "1 eV": 105, "1.25 eV": 74, "1.5 eV": 49, "2 eV": 28, "3 eV": 15, "5 eV": 4.7}, "plasmonic_quality_−ε1/ε2_at_633_nm": 1.0, "colour_CIELAB": {"L*": 91, "a*": 0, "b*": 4, "C*": 4}, "sunlight_absorbed_by_an_opaque_piece_percent": 20, "daylight_through_a_10_nm_film_percent": 13, "width_of_hyperbolic_range_eV": 0.0, "absorption_of_a_small_sphere_in_water_um2_per_um3": {"400 to 700 nm": 8.3, "700 to 1350 nm": 1.6}, "mean_interband_ε2_from_800_to_2500_nm": 104}, "structure": {"cell": {"a": 8.777, "b": 2.684, "c": 4.583, "beta": 100.43}, "sites": [["Rh", "2a", 0, 0, 0], ["Rh", "4i", 0.2511, 0, 0.7483], ["Cu", "2d", 0, 0.5, 0.5]], "relaxed_in": "r²SCAN", "starting_structure": "a calculated one from the Alexandria database"}, "ground_state": {"method": "r²SCAN", "program": "dft", "energy_above_hull_meV_per_atom": 36, "magnetic_order": "none"}, "notes_on_the_results": {"notes": ["The free electrons' plasma energy is 5.94 eV (7.1 along b, 6.6 at 5° from c and 3.4 nearly perpendicular to the bc plane). The plasmon is given for light polarised in the direction in which the crystal conducts best. That polarisation's ε₁ first rises through zero at 8.75 eV, but with an ε₂ of 2.1 that is too damped to count as a plasmon. With such a loss a zero counts only if its width is under a fifth of its energy, and this one's width is 6.60 eV. The lowest zero that is sharp, or has little loss, is the plasmon at 21.01 eV.", "For light polarised in the direction in which the crystal conducts best, the ε₂ of the transitions between bands is already over 1 at 0.3 eV, the lowest energy that is looked at, so no onset is given. A clear window, in which it stays under 1 just above the plasmon, is looked for only where the plasmon lies under 5 eV.", "The absorption of a small sphere of it in water has no strong, clear peak between 0.5 and 5 eV, but rises to 100 μm² per μm³ by 5 eV. The sphere's plasmon needs ε₁ near −3.5 and a small ε₂.", "From 0.3 eV, the lowest energy that is looked at, to 0.96 eV, ε₁ is negative for one polarisation and positive for another. But to count as hyperbolic it has to be larger in size than ε₂ in both, and no such range is 0.05 eV wide. Within that stretch it comes nearest at 0.54 eV, where ε is −146 + 196i along b and 70 + 156i nearly perpendicular to the bc plane."]}, "run_times": {"this_property": ["r²SCAN single point with independent-particle optics (4 atoms, 1,024 k-points, 70 bands, k·p interpolation between the k-points): 3.2 min on 4 vCPUs (Intel Xeon)."]}}